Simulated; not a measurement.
{"formula": "Pb2EuS3", "space_group": "P-3m1", "property": "electric field gradients and quadrupole couplings", "method": {"name": "r²SCAN+rVV10", "program": "dft", "known_error": "In our tests on 74 crystals, none a known magnet or with a U, 83 quadrupole couplings lay typically 10% from the measured ones, but small ones can be far off, and in four salts with nearly degenerate d orbitals Fe's Mössbauer splittings were mostly 1.6 to 3 times too large."}, "notes": ["The gradients are for atoms at rest. Vzz is the tensor's principal value of largest size. A coupling is the size of eQVzz/h, for the isotope's tabulated quadrupole moment Q (Stone, IAEA, INDC(NDS)-0833, 2021). A site's number counts its element's sites in the structure's order.", "Spin–orbit coupling is left out, which can move the gradients at and beside Pb and Eu. In our tests it moved some heavy elements' by next to nothing, and Bi's in Bi₂Se₃ by over half.", "We haven't compared a gradient at Eu with measurement, so the known error doesn't cover it.", "We haven't compared a gradient at Pb with measurement, so the known error doesn't cover it.", "The gradients are those of the magnetic state, whose order, uneven filling of the orbitals or slight distortion can give a site a gradient or an asymmetry that the structure's symmetry forbids. Where it makes a site's atoms differ, the largest is given. An NQR line leaves out the hyperfine field of that order, which would split it.", "The remaining notes are on the crystal's structure and ground state.", "r²SCAN can make the volume of a compound of divalent Eu 5% too small."], "caution": "Some of these results are doubtful; see the notes after them.", "structure": {"cell": {"a": 4.191, "c": 10.284}, "sites": [["Pb", "2d", "1/3", "2/3", 0.3322], ["Eu", "1a", 0, 0, 0], ["S", "1b", 0, 0, 0.5], ["S", "2d", "1/3", "2/3", 0.8407]], "relaxed_in": "r²SCAN+rVV10", "starting_structure": "a calculated one from the Open Quantum Materials Database"}, "values": {"sites": {"Pb": {"Vzz_1e21_V_per_m2": 0.17, "asymmetry": 0.0}, "Eu": {"Vzz_1e21_V_per_m2": 1.87, "asymmetry": 0.0, "isotope": "151Eu", "quadrupole_coupling_size_MHz": 40.8, "highest_NQR_line_MHz": 12.2}, "S1": {"Vzz_1e21_V_per_m2": 0.27, "asymmetry": 0.0, "Vzz_axis": "along c", "isotope": "33S", "quadrupole_coupling_size_MHz": 0.448, "highest_NQR_line_MHz": 0.224}, "S2": {"Vzz_1e21_V_per_m2": 0.51, "asymmetry": 0.0, "Vzz_axis": "along c", "isotope": "33S", "quadrupole_coupling_size_MHz": 0.849, "highest_NQR_line_MHz": 0.425}}}, "ground_state": {"method": "r²SCAN+rVV10", "program": "dft", "energy_above_hull_meV_per_atom": 15, "magnetic_order": "ferromagnetic", "kind_of_order_is_decided_in_this_method": false}, "notes_on_the_results": {"notes": ["By Löwdin's projections, S1's p orbital along the axis of Vzz holds 1.56 electrons, and the two across it 1.57 each on average; S2's p orbital along the axis of Vzz holds 1.56 electrons, and the two across it 1.58 each on average. These counts move charge from anions to cations, so they compare only between sites with like neighbours, and to about 0.03 electron. In our tests an imbalance of under 0.2 electron followed the gradient poorly.", "At Pb and Eu, a coarser mesh of k-points may change the gradient by up to a quarter, or by 0.04 × 10²¹ V/m² where it is small.", "The remaining notes are on the crystal's structure and ground state.", "The magnetic order is undecided, since the lowest states are too close to rank with confidence.", "r²SCAN puts europium's filled 4f states too high, which often closes a gap, and then makes its magnetic order unreliable. In that functional the crystal's electrons nearly fill whole bands, so the real one may well be a semiconductor.", "Spin–orbit coupling takes the ground state's density of states at the Fermi level from 0.06 to 0.00 per eV per atom.", "r²SCAN+rVV10 can choose the wrong magnetic order in a metal."]}, "run_times": {"this_property": ["r²SCAN+rVV10 single point with electric field gradients, 2 runs (6 atoms, spin-polarised): 29 s (1,125 k-points) and 4.1 min (3,087 k-points) on 16 vCPUs (Intel Xeon).", "r²SCAN+rVV10 single point (6 atoms, 576 k-points, spin-polarised): 26 s on 16 vCPUs (Intel Xeon).", "Together these used 80 vCPU-minutes."]}}